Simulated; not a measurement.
{"series": "Ions by the loss of NEt2 from Nb(NtBu)(NEt2)ₙ, in the gas", "what_changes": "the number of NEt2 ligands, n", "about": "These values are gathered from the members' own records, and the series may have further members that aren't given here. A pair of members is compared in the methods that have both. The methods disagree on it if two put it in opposite orders, each by more than any stated margin, and it's otherwise too close to tell if one is within that margin. Signs are counted likewise. A percentage is null where the mean size is within the margin. Agreement between methods doesn't show that they're right.", "quantities": [{"quantity": "the threshold at 0 K of dissociative attachment, with the electron on what is lost, in eV", "methods_and_checks": ["A threshold is the least energy that an electron has to bring for the parts at rest, with no barrier or resonance calculated, and a negative one means that the step gives out energy. Single points in PySCF, in a triple-zeta basis with diffuse functions (quadruple zeta for CCSD(T)), on ωB97X-D3(BJ) structures, with a shared spin–orbit shift and, unless the value is vertical, zero-point energy. A member may never have been made. Each ion has the lowest form that any start reached. Other isomers weren't searched for, and may lie lower. Thresholds of attachment aren't checked against measurements."], "members": [{"member": "e⁻ + Nb(NtBu)(NEt2) → Nb(NtBu) + NEt2⁻", "note": "The singlet of Nb(NtBu)(NEt2) lies too close to its triplet to be sure of its spin.", "ωB97M-V": 2.65, "PBE0-D3(BJ)": 2.57, "r²SCAN-D4": 2.56, "B2GP-PLYP-D3(BJ)": 2.79}, {"member": "e⁻ + Nb(NtBu)(NEt2)2 → Nb(NtBu)(NEt2) + NEt2⁻", "note": "The singlet of Nb(NtBu)(NEt2) lies too close to its triplet to be sure of its spin.", "ωB97M-V": 3.29, "PBE0-D3(BJ)": 3.19, "r²SCAN-D4": 3.1, "B2GP-PLYP-D3(BJ)": 3.42}, {"member": "e⁻ + Nb(NtBu)(NEt2)3 → Nb(NtBu)(NEt2)2 + NEt2⁻", "ωB97M-V": 2.89, "PBE0-D3(BJ)": 2.89, "r²SCAN-D4": 2.73, "B2GP-PLYP-D3(BJ)": 3.09}], "agreement": {"margin": 0.05, "all methods": {"on_each_member's_sign": {"agree": 3, "disagree": 0}, "on_each_pair's_order": {"agree": 3, "disagree": 0}}, "PBE0-D3(BJ) against ωB97M-V": {"on_each_member's_sign": {"agree": 3, "disagree": 0}, "on_each_pair's_order": {"agree": 3, "disagree": 0}, "mean_difference": -0.06, "mean_absolute_difference_as_percent_of_the_mean_size": 2.0, "mean_absolute_difference_in_changes_between_members_as_percent_of_their_mean_size": 15.6}, "r²SCAN-D4 against ωB97M-V": {"on_each_member's_sign": {"agree": 3, "disagree": 0}, "on_each_pair's_order": {"agree": 3, "disagree": 0}, "mean_difference": -0.147, "mean_absolute_difference_as_percent_of_the_mean_size": 5.0, "mean_absolute_difference_in_changes_between_members_as_percent_of_their_mean_size": 15.6}, "B2GP-PLYP-D3(BJ) against ωB97M-V": {"on_each_member's_sign": {"agree": 3, "disagree": 0}, "on_each_pair's_order": {"agree": 3, "disagree": 0}, "mean_difference": 0.157, "mean_absolute_difference_as_percent_of_the_mean_size": 5.3, "mean_absolute_difference_in_changes_between_members_as_percent_of_their_mean_size": 10.9}}}, {"quantity": "the threshold at 0 K of dissociative ionisation, in eV", "methods_and_checks": ["A threshold is the least energy that an electron has to bring for the parts at rest, with no barrier or resonance calculated, and a negative one means that the step gives out energy. Single points in PySCF, in a triple-zeta basis with diffuse functions (quadruple zeta for CCSD(T)), on ωB97X-D3(BJ) structures, with a shared spin–orbit shift and, unless the value is vertical, zero-point energy. A member may never have been made. Each ion has the lowest form that any start reached. Other isomers weren't searched for, and may lie lower. The check that follows covers only the members that are marked as within it. On 16 measured thresholds of dissociative ionisation (of halomethanes, three hydrides and three carbonyls), ωB97M-V is off by a mean of 0.25 eV (2.1%), which passes the limit of 3% that was set beforehand, as do its trends."], "members": [{"member": "e⁻ + Nb(NtBu)(NEt2) → Nb(NtBu)⁺ + NEt2 + 2 e⁻", "note": "The singlet of Nb(NtBu)(NEt2) lies too close to its triplet to be sure of its spin.", "ωB97M-V": 9.57, "PBE0-D3(BJ)": 9.63, "r²SCAN-D4": 9.63, "B2GP-PLYP-D3(BJ)": 9.85}, {"member": "e⁻ + Nb(NtBu)(NEt2)2 → Nb(NtBu)(NEt2)⁺ (rearranged) + NEt2 + 2 e⁻", "note": "Nb(NtBu)(NEt2)⁺ has 1 new Nb–C contact at a bonding distance (2.65 Å). So this value isn't comparable with an intact ion's.", "ωB97M-V": 9.28, "PBE0-D3(BJ)": 9.06, "r²SCAN-D4": 8.96, "B2GP-PLYP-D3(BJ)": 9.17}, {"member": "e⁻ + Nb(NtBu)(NEt2)3 → Nb(NtBu)(NEt2)2⁺ (rearranged) + NEt2 + 2 e⁻", "note": "Nb(NtBu)(NEt2)2⁺ has 1 new Nb–C contact at a bonding distance (2.62 Å). So this value isn't comparable with an intact ion's.", "ωB97M-V": 9.14, "PBE0-D3(BJ)": 8.91, "r²SCAN-D4": 8.76, "B2GP-PLYP-D3(BJ)": 9.02}], "agreement": {"margin": 0.05, "all methods": {"on_each_member's_sign": {"agree": 3, "disagree": 0}, "on_each_pair's_order": {"agree": 3, "disagree": 0}}, "PBE0-D3(BJ) against ωB97M-V": {"on_each_member's_sign": {"agree": 3, "disagree": 0}, "on_each_pair's_order": {"agree": 3, "disagree": 0}, "mean_difference": -0.13, "mean_absolute_difference_as_percent_of_the_mean_size": 1.8, "mean_absolute_difference_in_changes_between_members_as_percent_of_their_mean_size": 67.4}, "r²SCAN-D4 against ωB97M-V": {"on_each_member's_sign": {"agree": 3, "disagree": 0}, "on_each_pair's_order": {"agree": 3, "disagree": 0}, "mean_difference": -0.213, "mean_absolute_difference_as_percent_of_the_mean_size": 2.7, "mean_absolute_difference_in_changes_between_members_as_percent_of_their_mean_size": 102.3}, "B2GP-PLYP-D3(BJ) against ωB97M-V": {"on_each_member's_sign": {"agree": 3, "disagree": 0}, "on_each_pair's_order": {"agree": 3, "disagree": 0}, "mean_difference": 0.0167, "mean_absolute_difference_as_percent_of_the_mean_size": 1.8, "mean_absolute_difference_in_changes_between_members_as_percent_of_their_mean_size": 93.0}}}, {"quantity": "the threshold at 0 K of dissociative attachment, with the electron on what remains, in eV", "methods_and_checks": ["A threshold is the least energy that an electron has to bring for the parts at rest, with no barrier or resonance calculated, and a negative one means that the step gives out energy. Single points in PySCF, in a triple-zeta basis with diffuse functions (quadruple zeta for CCSD(T)), on ωB97X-D3(BJ) structures, with a shared spin–orbit shift and, unless the value is vertical, zero-point energy. A member may never have been made. Each ion has the lowest form that any start reached. Other isomers weren't searched for, and may lie lower. Thresholds of attachment aren't checked against measurements."], "members": [{"member": "e⁻ + Nb(NtBu)(NEt2) → Nb(NtBu)⁻ + NEt2", "note": "The singlet of Nb(NtBu)(NEt2) lies too close to its triplet to be sure of its spin. In the reference determinant of B2GP-PLYP-D3(BJ), Nb(NtBu)⁻ is a mixture of spins (⟨S²⟩ is 2.52, against 2.00 for a pure triplet), which makes B2GP-PLYP-D3(BJ) less sure.", "ωB97M-V": 2.38, "PBE0-D3(BJ)": 2.45, "r²SCAN-D4": 2.47, "B2GP-PLYP-D3(BJ)": 2.69}, {"member": "e⁻ + Nb(NtBu)(NEt2)2 → Nb(NtBu)(NEt2)⁻ + NEt2", "note": "The methods disagree on the spin of Nb(NtBu)(NEt2)⁻: the quartet is lower in PBE0-D3(BJ) and r²SCAN-D4, by up to 0.13 eV. The relaxed Nb(NtBu)(NEt2)⁻ is taken as the doublet in every method. In ωB97M-V, Nb(NtBu)(NEt2)⁻ is a mixture of spins (⟨S²⟩ is 0.96, against 0.75 for a pure doublet), and no energy is corrected for that.", "ωB97M-V": 3.15, "PBE0-D3(BJ)": 3.18, "r²SCAN-D4": 3.07, "B2GP-PLYP-D3(BJ)": 3.48}, {"member": "e⁻ + Nb(NtBu)(NEt2)3 → Nb(NtBu)(NEt2)2⁻ + NEt2", "ωB97M-V": 3.07, "PBE0-D3(BJ)": 3.14, "r²SCAN-D4": 2.99, "B2GP-PLYP-D3(BJ)": 3.35}], "agreement": {"margin": 0.05, "all methods": {"on_each_member's_sign": {"agree": 3, "disagree": 0}, "on_each_pair's_order": {"agree": 2, "disagree": 0, "too_close_to_tell": 1}}, "PBE0-D3(BJ) against ωB97M-V": {"on_each_member's_sign": {"agree": 3, "disagree": 0}, "on_each_pair's_order": {"agree": 2, "disagree": 0, "too_close_to_tell": 1}, "mean_difference": 0.0567, "mean_absolute_difference_as_percent_of_the_mean_size": 2.0, "mean_absolute_difference_in_changes_between_members_as_percent_of_their_mean_size": 5.2}, "r²SCAN-D4 against ωB97M-V": {"on_each_member's_sign": {"agree": 3, "disagree": 0}, "on_each_pair's_order": {"agree": 3, "disagree": 0}, "mean_difference": -0.0233, "mean_absolute_difference_as_percent_of_the_mean_size": 2.9, "mean_absolute_difference_in_changes_between_members_as_percent_of_their_mean_size": 22.1}, "B2GP-PLYP-D3(BJ) against ωB97M-V": {"on_each_member's_sign": {"agree": 3, "disagree": 0}, "on_each_pair's_order": {"agree": 3, "disagree": 0}, "mean_difference": 0.307, "mean_absolute_difference_as_percent_of_the_mean_size": 10.7, "mean_absolute_difference_in_changes_between_members_as_percent_of_their_mean_size": 6.5}}}]}